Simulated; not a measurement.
{"formula": "Li4I3Br", "space_group": "Pmn2_1", "property": "spin–orbit splittings at the band edges", "method": {"name": "r²SCAN with spin–orbit coupling", "program": "dft", "known_error": "In our tests on 11 semiconductors with no atom heavier than tellurium, r²SCAN's split-off energies were typically 5% under the measured ones (in Carrier and Wei, arXiv:cond-mat/0403409), while its gaps are usually too narrow, and its spin splittings have had only one test against measurement (Sakano et al., arXiv:1205.3005)."}, "notes": ["The bands, and so the gap, were made self-consistent with spin–orbit coupling, with no atom moved.", "The remaining notes are on the crystal's structure and ground state.", "The gap of a halide in r²SCAN+rVV10 is typically 25 to 35% too narrow, by our tests.", "With spin–orbit coupling a gap in r²SCAN+rVV10 is usually too narrow, so it needn't be nearer the real one than the gap without."], "caution": "Some of these results are doubtful; see the notes after them.", "structure": {"cell": {"a": 8.819, "b": 7.637, "c": 7.138}, "sites": [["Li", "2a", 0, 0.1438, 0], ["Li", "2a", 0, 0.8281, 0.4668], ["Li", "4b", 0.2365, 0.6753, 0.0006], ["I", "2a", 0, 0.1602, 0.6139], ["I", "4b", 0.2491, 0.3315, 0.1146], ["Br", "2a", 0, 0.8305, 0.1135]], "relaxed_in": "r²SCAN+rVV10", "starting_structure": "a calculated one from the Alexandria database"}, "values": {"r²SCAN_gap_without_the_coupling_eV": 5.16, "r²SCAN_gap_with_the_coupling_eV": 4.85, "valence_top_at": "Γ", "conduction_bottom_at": "Γ", "valence_spin_splitting_meV": 0, "valence_spin_splitting_coefficient_α_eV_Å": "under 0.05", "conduction_spin_splitting_meV": 0, "conduction_spin_splitting_coefficient_α_eV_Å": "under 0.05"}, "ground_state": {"method": "r²SCAN+rVV10", "program": "dft", "energy_above_hull_meV_per_atom": 7, "magnetic_order": "none"}, "notes_on_the_results": {"notes": ["Without the coupling, the valence edge at Γ has three levels within 16 meV. With it, the second pair of levels there lies 10 meV lower than the first, and the third 251 meV lower. The closest fit to one threefold level has a split-off energy of 246 meV. That doesn't count as a value, since without the coupling another level lies only 128 meV beyond them, and may be among those pairs.", "Without the coupling, the conduction edge isn't a threefold level that lies clear of the other bands, so it gets no split-off energy.", "Spins at the valence edge: the band's two branches lie within 1 meV of each other. Near Γ they have no splitting that is linear in k, or one with a coefficient under 0.05 eV Å. The fit gives about 0.031, which is too small to be resolved here.", "Spins at the conduction edge: the band's two branches lie within 1 meV of each other. Near Γ they have no splitting that is linear in k, or one with a coefficient under 0.05 eV Å."]}, "run_times": {"this_property": ["r²SCAN single point, 2 runs (16 atoms): 18 s (24 k-points) and 42 s (96 k-points) on 4 vCPUs (Intel Xeon).", "r²SCAN single point with band energies (16 atoms, 24 k-points, bands at 57 k-points): 17 s on 16 vCPUs (Intel Xeon).", "r²SCAN single point with band energies (16 atoms, 24 k-points, bands at 4 k-points): 23 s on 4 vCPUs (Intel Xeon).", "r²SCAN+SOC single point with band energies (16 atoms, 24 k-points, with a search for the band edges over many further k-points): 3.4 min on 16 vCPUs (Intel Xeon).", "Together these used 64 vCPU-minutes."]}}